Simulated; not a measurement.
{"formula": "Rb3Pb2USe6", "space_group": "C2/m", "property": "refractive index and optical absorption", "method": {"name": "r²SCAN+rVV10 by independent particles, moved to HSE06's gap, without excitons, local fields, phonons or spin–orbit coupling", "program": "dft", "known_error": "We have no test on magnets, and in our tests on 54 other crystals with direct gaps over 1.2 eV, it missed the refractive index measured below the gap by 3% on average."}, "notes": ["In a magnet one shift for all transitions is crude, and those within an ion's own shell, which colour many such crystals, are missing. With Pb and uranium, spin–orbit coupling could lower the edge by anything from almost nothing to about 1.2 eV, and no value from this spectrum is corrected for that. If p, d or f levels of Pb and uranium form a band edge, spin–orbit coupling mixes them, which can brighten a weak or forbidden transition, though not one that parity forbids, and can shrink the spread between polarisations. r²SCAN+rVV10 misplaces the f levels of uranium, so the transitions from or to them are unreliable.", "Spin–orbit coupling, which is left out, splits a partly filled f shell, and may change the gap and this spectrum markedly.", "The onsets share the error of HSE06's gap. We have no test on such magnets, and in our tests on four magnetic dioxides of actinides HSE06 missed the measured gap by 0.3 eV on average.", "The remaining notes are on the crystal's structure and ground state.", "A partly filled 5f shell has several states in r²SCAN, and a calculation can end in one that is up to 0.1 eV per atom above the lowest, with another gap and another ranking of the magnetic orders.", "The ground state's moments on uranium are the spins alone, without the orbital moments that spin–orbit coupling brings. The real moments on uranium, and their order, may be quite different, or they may vanish.", "r²SCAN puts the filled 5f levels of uranium too high and the empty ones too low, so the real gap may be much wider than r²SCAN's.", "With spin–orbit coupling a gap in r²SCAN+rVV10 is usually too narrow, so it needn't be nearer the real one than the gap without.", "r²SCAN+rVV10 can choose the wrong magnetic order, or give one to a crystal that really has none."], "caution": "Some of these results are doubtful; see the notes after them.", "values": {"refractive_index_at_long_wavelengths": 2.54, "electronic_permittivity": 6.43, "refractive_index_at_589_nm": 2.92, "refractive_index_at_589_nm_by_polarisation": {"perpendicular to the ab plane": 2.54, "at 22° from b": 3.08, "at 22° from a": 3.09}, "birefringence_at_long_wavelengths": 0.274, "birefringence_at_589_nm": 0.548, "abbe_number": null, "onset_of_direct_absorption_at_1_per_μm_eV": 2.12, "onset_above_band_gap_eV": 0.23, "onset_of_direct_absorption_at_10_per_μm_eV": 2.65, "direct_absorption_at_589_nm_per_μm": 0.73, "efficiency_of_an_ideal_solar_cell_0.5_μm_thick_by_direct_absorption_percent": 17.6}, "structure": {"cell": {"a": 7.588, "b": 13.09, "c": 8.156, "beta": 107.89}, "sites": [["Rb", "2a", 0, 0, 0], ["Rb", "4g", 0, 0.3223, 0], ["Pb", "4h", 0, 0.1648, 0.5], ["U", "2d", 0, 0.5, 0.5], ["Se", "4i", 0.2664, 0, 0.705], ["Se", "8j", 0.2184, 0.3477, 0.7002]], "relaxed_in": "r²SCAN+rVV10", "starting_structure": "a calculated one from the Alexandria database"}, "ground_state": {"method": "r²SCAN+rVV10", "program": "dft", "energy_above_hull_meV_per_atom": 0, "magnetic_order": "antiferromagnetic"}, "notes_on_the_results": {"notes": ["Every transition is moved up by 0.58 eV, which makes the least direct gap 1.89 eV, as in HSE06. That is also its band gap.", "The transition across r²SCAN+rVV10's least direct gap is forbidden or nearly so: its Kane energy 2|p|²/m is under 0.01 eV. The first transition at that point whose mean Kane energy is 1 eV or more lies 1.91 eV higher.", "Some polarisation reaches 1 per μm at 2.09 eV, and at 2.46 eV all of them do, a spread of 0.37 eV. The first polarisation lies at 38° from a and the last perpendicular to the ab plane, 88° apart.", "Up to 9 eV, the mean ε₂, smoothed by 0.1 eV, has peaks of 3.9 at 2.9 eV and 13 at 4.6 eV.", "Light of 589 nm lies above the direct gap, so the index there is the real part of a complex one, which we haven't tested and which can change fast with the wavelength. The mean index rises by 0.3412 from 656 to 486 nm, for an Abbe number of 5.6, which doesn't count, since the crystal absorbs at or near those wavelengths.", "Sunlight (AM1.5G) offers 17.2 mA/cm² above the band gap of 1.89 eV, of which a film 500 nm thick on a mirror, with no reflection at its front, absorbs 12.1. With only the radiative loss of a perfect absorber with that gap, a film's efficiency would be 17.6%.", "The remaining notes are on the crystal's structure and ground state.", "The spins lie 7.6 Å or more apart and hardly couple, so they would be paramagnetic at all but the lowest temperatures.", "The ground state's band edges weren't searched for again with spin–orbit coupling, so its gap with that may be too wide."]}, "run_times": {"this_property": ["HSE06 single point with band energies, 2 runs (24 atoms, 12 k-points, bands at 7 k-points, spin-polarised): 25 to 30 min each on 32 vCPUs (Intel Xeon).", "PBEsol+U single point, 2 runs (24 atoms, 4 k-points, spin-polarised): 56 s to 2.0 min each on 4 vCPUs (Intel Xeon).", "PBEsol+U single point (24 atoms, 4 k-points, spin-polarised): 2.0 min on 16 vCPUs (Intel Xeon).", "PBEsol+U search for the lowest filling of the orbitals (24 atoms, 4 k-points, spin-polarised, light settings): 6.1 min on 4 vCPUs (Intel Xeon).", "r²SCAN+rVV10 single point with independent-particle optics, 2 runs (24 atoms, 64 k-points, spin-polarised): 3.5 min (1 k-point for the optics, 63 empty bands) and 1.9 h (157 empty bands, k·p interpolation between the k-points) on 16 vCPUs (Intel Xeon).", "Together these used 62 vCPU-hours."]}}